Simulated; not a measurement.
{"material": "amorphous Al₅₀Si₃₀Y₂₀ oxide", "nominal_atomic_percent": {"Al": 18.87, "O": 62.26, "Si": 11.32, "Y": 7.55}, "how_its_cells_were_made": "The learned potential PET-MAD-S 1.6 cooled 6 melts of about 98 atoms (starting temperature 3800 to 4400 K) at 84 to 96 K/ps, with its pressure corrected to DFT's, to 45% of their starting temperature, and then to 300 K in a few ps. VASP, in r²SCAN+rVV10 without spin, then relaxed each glass's atoms and volume at 0 K. Springs kept the hot anions from pairing. So fast a quench leaves more disorder than a real glass has, and the composition may really crystallise or unmix.", "cell": "Number 6 of 6. One cell's values scatter about the glass's.", "atoms_in_the_cell": {"Al": 18, "O": 61, "Si": 11, "Y": 8}, "structure": {"method": "A learned potential's quench, last relaxed in r²SCAN+rVV10 by our DFT code.", "cubic_cell_side_angstrom": 10.718, "positions_angstrom": {"Al": [[2.46, 0.87, 10.03], [3.93, 5.44, 5.6], [8.35, 5.96, 1.54], [8.56, 4.24, 6.78], [0.74, 10.38, 1.56], [10.1, 2.53, 1.72], [5.99, 3.47, 5.89], [0.98, 0.62, 3.9], [7.76, 6.8, 8.07], [2.51, 6.0, 9.84], [6.86, 4.85, 9.66], [9.17, 8.71, 0.59], [1.87, 7.61, 4.82], [7.51, 9.05, 5.85], [9.71, 4.82, 3.8], [0.02, 10.1, 9.13], [0.59, 7.11, 1.72], [8.25, 0.5, 0.01]], "O": [[4.86, 7.48, 0.5], [0.21, 7.56, 5.54], [7.13, 7.87, 6.99], [8.66, 8.67, 4.36], [5.27, 0.99, 8.79], [3.04, 0.13, 8.36], [10.16, 7.15, 10.67], [5.92, 3.38, 9.39], [0.7, 8.56, 8.77], [3.28, 8.6, 5.09], [3.67, 4.1, 4.54], [4.84, 4.47, 6.79], [2.01, 2.35, 9.15], [0.54, 4.25, 4.52], [2.64, 4.08, 2.19], [6.47, 6.62, 9.38], [2.41, 6.23, 5.85], [9.05, 3.49, 2.79], [5.35, 4.92, 2.19], [7.69, 5.02, 8.08], [1.98, 6.72, 0.64], [8.09, 10.06, 1.38], [7.56, 2.88, 6.42], [2.12, 10.52, 2.64], [9.53, 6.82, 8.1], [10.65, 8.84, 1.65], [1.05, 5.93, 8.83], [0.48, 9.8, 4.55], [1.92, 3.35, 6.52], [3.81, 6.7, 8.95], [5.2, 8.96, 8.94], [1.75, 7.17, 3.13], [7.73, 4.7, 0.47], [5.11, 1.95, 5.91], [4.55, 2.29, 2.77], [6.55, 1.41, 0.43], [9.28, 9.63, 6.48], [3.85, 10.46, 10.63], [4.92, 6.34, 4.37], [10.5, 0.83, 8.23], [10.71, 1.05, 2.45], [9.19, 9.82, 9.92], [2.85, 1.9, 0.77], [2.15, 2.16, 4.04], [9.11, 5.22, 5.44], [7.94, 7.55, 1.01], [7.37, 6.25, 3.09], [0.12, 1.65, 5.24], [6.79, 1.3, 3.74], [6.12, 8.69, 4.75], [4.67, 8.8, 2.73], [9.97, 5.98, 2.4], [9.29, 1.89, 0.34], [0.64, 3.39, 0.72], [3.0, 4.41, 10.37], [6.96, 0.06, 6.03], [0.99, 0.03, 10.55], [6.5, 4.14, 4.35], [4.63, 10.71, 4.43], [10.03, 3.64, 7.46], [7.84, 1.33, 9.0]], "Si": [[3.35, 3.17, 3.34], [5.93, 0.83, 5.02], [10.71, 7.17, 9.15], [6.03, 5.47, 3.56], [10.05, 8.91, 5.22], [5.05, 7.46, 9.65], [2.29, 3.43, 0.71], [4.39, 10.32, 9.1], [6.41, 1.85, 9.56], [4.6, 9.05, 4.36], [1.14, 2.91, 5.19]], "Y": [[7.12, 8.62, 2.71], [3.61, 2.6, 7.68], [0.46, 5.52, 6.61], [10.6, 2.69, 9.32], [6.73, 2.91, 2.28], [3.7, 6.6, 2.06], [4.09, 0.27, 2.03], [8.95, 1.11, 6.76]]}}, "density": {"method": "The volume that VASP's r²SCAN+rVV10 gave after the learned potential's quench.", "known_error": "It was 4% from the measured density (root mean square) in 45 oxide glasses and dense films.", "g_per_cm3": 3.35}, "thermal_conductivity": {"method": "Calculated by the harmonic theory of Allen and Feldman, in r²SCAN+rVV10 without spin, by our plane-wave PAW DFT code. That relaxed the cell's atoms again at its volume, to 0.003 eV/Å, and found its force constants by perturbation theory, at 500 eV and Γ. They were interpolated to 4×4×4 wavevectors, with the long-ranged forces of the Born charges. A mode's diffusivity sums its couplings to the others by the heat flux, and we gave that sum's delta function a Gaussian's standard deviation of 1.4 meV, which is four spacings of the lower half of the modes. The modes have Bose–Einstein statistics, and the structure is frozen at every temperature. Anharmonicity, the long free paths of sound waves, any electrons' heat and a film's interfaces are left out.", "known_error": "It usually reads low, and it failed its check on films. For about 55 bulk oxide glasses at room temperature, it gave a median 0.8 of the measured value, and 0.65 to 1.1 for eight in ten. About a quarter of those were measured as diffusivities, which we multiplied by our own heat capacities. For 19 oxide and nitride films the median was 0.8 too, but that range was 0.5 to 1.6, and it predicted the changes between one laboratory's films no better than assuming none. In–Zn and In–Ga–Zn oxides read 0.45 to 0.75, and no oxide of Hf or Zr could be checked. Other temperatures are nearly unchecked, and the cold values can be much lower still, as Si₃N₄'s was at 100 K.", "at_300_k_w_per_m_k": 0.886, "along_x_y_and_z_at_300_k_w_per_m_k": [0.919, 1.01, 0.723], "by_temperature_w_per_m_k": {"100 K": 0.419, "150 K": 0.599, "200 K": 0.727, "250 K": 0.819, "300 K": 0.886, "400 K": 0.972, "500 K": 1.02, "600 K": 1.05}}, "dielectric_response": {"method": "Perturbation theory in r²SCAN+rVV10 by our DFT code, on a shifted 2×2×2 mesh, with the ions' part from the harmonic modes at Γ. One soft mode can dominate that part in a cell.", "known_error": "These weren't themselves checked against measurements. In 356 oxide cells both constants were a median 2% above those of a method in VASP, whose static constant erred by about 25% against measured oxides. That one was 1.6 to 1.8 times too high for five of nine films with much La or Zr, and only 0.4 to 0.6 of the four highest measured constants, those of Nb₂O₅, SrTa₂O₆, LaLuO₃ and a bismuth borate.", "electronic_dielectric_constant": 2.82, "static_dielectric_constant": 8.62, "mean_born_charges_e": {"Al": 2.7, "O": -1.84, "Si": 3.13, "Y": 3.63}}, "run_times": ["r²SCAN+rVV10 relaxation, perturbation theory with a field and Allen–Feldman sums in our DFT code (98 atoms): 466 s on 16 vCPUs (AMD EPYC)."]}